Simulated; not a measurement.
{"formula": "Sc6SnP2S3", "space_group": "C2/m", "property": "optical response and colour of a metal", "method": {"name": "r²SCAN", "program": "dft", "known_error": "In our tests on 21 metals, its reflectance near 633 nm missed the measured one by 4 percentage points in the median, but by 19 to 28 in copper, TiN and AuAl₂, and in an earlier test by 38 in VN."}, "notes": ["The spectrum is that of independent particles, without local fields or spin–orbit coupling. The free electrons' damping isn't calculated, but taken as 0.1 eV. The transitions between bands are smeared by 0.1 eV, and their lifetimes, which would smooth peaks and dips, are left out.", "A reflectance is a flat surface's at normal incidence, and the colour is that of its mirror reflection in daylight. They and ε are means over polarisations. The film is free-standing and has that mean ε, and the sunlight is AM1.5G. The sphere is far smaller than the wavelength, and a value for a range is a mean over photon energy.", "The lowest plasmon is taken as the first energy at which ε₁ rises through zero with an ε₂ under 2, or under 5 if that zero is sharp. The strongest peak of energy loss can lie far higher. Over 8 eV ε₁ often grazes zero, so the plasmon can be many eV wide, and another zero could have counted. Its energy hasn't been tested against measurement."], "values": {"unscreened_plasma_energy_of_free_electrons_eV": 3.6, "least_unscreened_plasma_energy_over_polarisations_eV": 3.13, "polarisation_of_plasmon_and_onset": "in the direction in which the crystal conducts best", "lowest_plasmon_eV": 18.03, "interband_onset_eV": null, "reflectance_percent": {"450 nm": 34, "550 nm": 37, "633 nm": 39, "650 nm": 38}, "permittivity_at_633_nm": {"ε1": 4.1, "ε2": 11}, "interband_ε2": {"0.5 eV": 32, "0.75 eV": 13, "1 eV": 11, "1.25 eV": 9.4, "1.5 eV": 9.9, "2 eV": 11, "3 eV": 8.0, "5 eV": 7.3}, "colour_CIELAB": {"L*": 67, "a*": 0, "b*": 3, "C*": 3}, "sunlight_absorbed_by_an_opaque_piece_percent": 56, "daylight_through_a_10_nm_film_percent": 41, "width_of_hyperbolic_range_eV": 0.0, "absorption_of_a_small_sphere_in_water_um2_per_um3": {"400 to 700 nm": 19, "700 to 1350 nm": 11}, "mean_interband_ε2_from_800_to_2500_nm": 13}, "structure": {"cell": {"a": 16.593, "b": 3.753, "c": 7.676, "beta": 103.38}, "sites": [["Sc", "4i", 0.1716, 0, 0.5777], ["Sc", "4i", 0.1738, 0, 0.0974], ["Sc", "4i", 0.4976, 0, 0.729], ["Sn", "2a", 0, 0, 0], ["P", "4i", 0.3327, 0, 0.6646], ["S", "2c", 0, 0, 0.5], ["S", "4i", 0.3338, 0, 0.1688]], "relaxed_in": "r²SCAN", "starting_structure": "a calculated one from the Alexandria database"}, "ground_state": {"method": "r²SCAN", "program": "dft", "energy_above_hull_meV_per_atom": 69, "magnetic_order": "none"}, "notes_on_the_results": {"notes": ["The free electrons' plasma energy is 3.60 eV (3.9 perpendicular to the bc plane, 3.8 along b and 3.1 along c). The plasmon is given for light polarised in the direction in which the crystal conducts best. That polarisation's ε₁ first rises through zero at 1.12 eV, but with an ε₂ of 7.4 that is too damped to count as a plasmon. The lowest zero that is sharp, or has little loss, is the plasmon at 18.03 eV.", "For light polarised in the direction in which the crystal conducts best, the ε₂ of the transitions between bands is already over 1 at 0.3 eV, the lowest energy that is looked at, so no onset is given. A clear window, in which it stays under 1 just above the plasmon, is looked for only where the plasmon lies under 5 eV.", "The absorption of a small sphere of it in water has no strong, clear peak between 0.5 and 5 eV, but rises to 46 μm² per μm³ by 5 eV. The sphere's plasmon needs ε₁ near −3.5 and a small ε₂.", "From 5.72 eV to 7.25 eV, ε₁ is negative for one polarisation and positive for another, and that is the widest of several such stretches. But to count as hyperbolic it has to be larger in size than ε₂ in both, and no such range is 0.05 eV wide. Within that stretch it comes nearest at 6.04 eV, where ε is −1.0 + 6.6i along b and 1.2 + 6.3i at 35° from a."]}, "run_times": {"this_property": ["r²SCAN single point with independent-particle optics (12 atoms, 288 k-points, 144-point k-mesh for the optics, 153 bands, k·p interpolation between the k-points): 66 s on 16 vCPUs (AMD EPYC)."]}}